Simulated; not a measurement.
{"formula": "CdInPS", "space_group": "R3m", "property": "core-level shift in X-ray photoemission", "of": {"line": "In 3d", "reference": "indium, in space group 139"}, "method": {"name": "r²SCAN without spin–orbit coupling, with a core electron taken out of one atom in a supercell of 64 atoms, and the valence electrons relaxed (ΔSCF). Our own script subtracts the reference crystal's result", "program": "VASP 6.6.1, with our DFT code and pydefect 0.10.1 for a charged supercell's images", "known_error": "In our tests on 31 lines of mostly covalent crystals with a gap and no oxygen or halogen, it missed the measured shifts by 0.3 eV on average, usually too high, and by about 0.9 in diamond, AlN and ZnS, while in ionic oxides most shifts were about 1 eV too high."}, "notes": ["The hole leaves the supercell charged. The screening part includes a correction of +0.24 eV for its periodic images, with the electrons' permittivity of 7.1 to 7.5 that our DFT code gives in r²SCAN.", "Counted from the valence band's top, as the known error's measurements of such crystals are too, a shift tells as much of that top as of the atom's charge. Counted from the Fermi level, as most spectra are, the line would lie higher by up to that top's real distance from the conduction band. The top is r²SCAN's, whose error differs between kinds of state, so a small shift between two crystals with unlike tops may be the functional's.", "A positive shift is a higher binding energy than the reference's. The initial-state part is from the level's depth in the ground state, and the screening part is positive where the hole is screened less well than in the reference. Satellites, vibrations and surfaces are left out.", "The level's depth is from the crystal's own cell, and the screening part from two runs of the supercell with the same settings, with the hole and without. There the hole's atom is a species of its own, and the others may have softer PAW files.", "The reference was calculated at its measured structure.", "The remaining notes are on the crystal's structure and ground state.", "The gap in r²SCAN+rVV10 is typically 20 to 30% too narrow, by our tests."], "structure": {"cell": {"a": 4.148, "c": 20.371}, "sites": [["Cd", "3a", 0, 0, 0], ["In", "3a", 0, 0, 0.4966], ["P", "3a", 0, 0, 0.1242], ["S", "3a", 0, 0, 0.6208]], "relaxed_in": "r²SCAN+rVV10", "starting_structure": "a calculated one, made by putting other elements into a structure from the Materials Project or the Crystallography Open Database and relaxing it with the learned potential PET-OMat"}, "values": {"binding_energy_from_the_valence_band_top_eV": 443.71, "binding_energy_shift_eV": -0.19, "initial_state_part_eV": -0.93, "screening_part_eV": 0.74, "counted_from": "the valence band's top", "reference_counted_from": "the Fermi level"}, "ground_state": {"method": "r²SCAN+rVV10", "program": "our DFT code", "energy_above_hull_meV_per_atom": 12, "magnetic_order": "none"}, "run_times": {"this_property": ["Our DFT code, r²SCAN DFPT permittivity and Born charges with their ground state (4 atoms, 392 k-points, 1,323-point k-mesh for the density and further k-points of its own for the field's response): 31 s on 16 vCPUs (AMD EPYC).", "pydefect, image-charge correction: 2 s on 4 vCPUs (AMD EPYC).", "Its runs, timed or not, include those on its reference."]}}